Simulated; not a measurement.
{"formula": "Ca3Zn4Ge2", "space_group": "C2/m", "property": "relaxed structure and formation energy", "method": {"name": "r²SCAN", "program": "dft", "known_error": "On alloys and other crystals with few anions or none in our tests, it missed measured formation enthalpies by 0.05 eV per atom and volumes by 1.5% on average. Its competing phases and elements may have used any of our builds. Put on one zero, their energies agreed within 0.13 meV per atom in nine of ten, but about one magnetic run in fifty ended in another state."}, "notes": ["A learned potential took the relaxation's first steps, and DFT finished it. No distortion of lower symmetry was looked for, except any that an order of spins or orbitals brings, so the crystal may be unstable against one.", "The hull is built from a list of measured and predicted phases of these elements, in the same method. Most of those were relaxed by a learned potential and then loosely by DFT, which in a few left the potential's cell as it was.", "The states at the Fermi level are averaged over about 0.1 eV.", "A label such as Ca1 counts that element's sites, in the structure's order.", "The formation energy is relative to fcc Ca, hcp Zn and diamond Ge.", "Our list of phases has no other structure of this formula, so none was compared."], "values": {"formation_energy_eV_per_atom": -0.502, "energy_above_hull_meV_per_atom": 20, "cohesive_energy_eV_per_atom": 2.71, "band_gap_eV": 0.0, "states_at_fermi_level_per_eV_per_atom": 0.29, "unenhanced_sommerfeld_coefficient_mJ_per_K2_per_mol_of_atoms": 0.67, "density_g_per_cm3": 4.56, "volume_Å3_per_atom": 21.33, "magnetic_order": "none", "dimensions_of_bonding": 3, "is_polar": false, "nearest_neighbours_Å": {"Zn–Zn": 2.49, "Zn–Ge": 2.51, "Ca–Ge": 3.13, "Ca–Zn": 3.16}, "neighbours": {"Ca1": "4 Ge at 3.13 Å and 8 Zn (6 at 3.17 and 2 at 3.21 Å)", "Ca2": "8 Zn at 3.16 to 3.27 Å and 4 Ge (2 at 3.17, 1 at 3.19 and 1 at 3.25 Å)", "Zn1": "1 Zn at 2.49 Å, 2 Ge at 2.51 Å and 6 Ca at 3.16 to 3.21 Å", "Zn2": "2 Zn at 2.50 Å, 1 Ge at 2.51 Å and 6 Ca at 3.17 to 3.27 Å", "Ge": "3 Zn at 2.51 Å and 6 Ca at 3.13 to 3.25 Å"}, "shortest_distances_of_other_pairs_Å": {"Ca–Ca": 3.92}, "lowest_mixture_of_other_formulas": [{"formula": "CaZnGe", "space_group": "P6_3/mmc", "share_of_atoms": 0.667, "formation_energy_eV_per_atom": -0.624, "structure_is_from": "the Materials Project"}, {"formula": "CaZn2", "space_group": "Imma", "share_of_atoms": 0.333, "formation_energy_eV_per_atom": -0.318, "structure_is_from": "the Materials Project"}], "energy_above_that_mixture_meV_per_atom": 20}, "structure": {"cell": {"a": 10.932, "b": 4.295, "c": 8.538, "beta": 106.7}, "sites": [["Ca", "2a", 0, 0, 0], ["Ca", "4i", 0.3293, 0, 0.3394], ["Zn", "4i", 0.0482, 0, 0.3847], ["Zn", "4i", 0.2778, 0, 0.9428], ["Ge", "4i", 0.3929, 0, 0.7279]], "relaxed_in": "r²SCAN", "before_relaxation": {"source": "a calculated one from the Alexandria database", "space_group": "C2/m", "cell": {"a": 10.908, "b": 4.376, "c": 8.618, "beta": 108.23}, "sites": [["Ca", "2a", 0, 0, 0], ["Ca", "4i", 0.3276, 0, 0.3384], ["Zn", "4i", 0.0471, 0, 0.3846], ["Zn", "4i", 0.2802, 0, 0.9468], ["Ge", "4i", 0.3969, 0, 0.7306]]}}, "notes_on_the_results": {"notes": ["The relaxed crystal is itself among the listed phases, one from Alexandria.", "No lower state came from starting with parallel spins.", "Its electrons could fill whole bands, but these overlap the next by at least 1.46 eV."]}, "run_times": {"relaxation_and_ground_state": ["The learned potential PET-MAD, first guess at the structure, which DFT may not use (9 atoms): 14 s on 4 vCPUs (AMD EPYC).", "r²SCAN single point, 2 runs (9 atoms): 10 s (192 k-points, light settings) and 17 s (60 k-points, spin-polarised) on 4 vCPUs (AMD EPYC).", "r²SCAN single point, 3 runs (9 atoms): from 8 s (192 k-points, spin-polarised, light settings) to 13 s (480 k-points) on 16 vCPUs (AMD EPYC), summing to 30 s.", "r²SCAN relaxation (9 atoms, 240 k-points, 6 steps): 12 s on 16 vCPUs (AMD EPYC).", "r²SCAN single point with band energies (9 atoms, 240 k-points, bands at 353 k-points): 18 s on 16 vCPUs (AMD EPYC).", "Together these used 19 vCPU-minutes."]}}